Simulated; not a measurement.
{"formula": "InVO4", "space_group": "C2/m", "property": "spin–orbit splittings at the band edges", "method": {"name": "r²SCAN with spin–orbit coupling", "program": "dft", "known_error": "In our tests on 11 semiconductors with no atom heavier than tellurium, r²SCAN's split-off energies were typically 5% under the measured ones (in Carrier and Wei, arXiv:cond-mat/0403409), while its gaps are usually too narrow, and its spin splittings have had only one test against measurement (Sakano et al., arXiv:1205.3005)."}, "notes": ["The bands, and so the gap, were made self-consistent with spin–orbit coupling, with no atom moved.", "The crystal has an inversion, which with time reversal keeps every level twofold, so no band's spins are split.", "Coordinates of k are in the reciprocal axes of the conventional cell.", "The remaining notes are on the crystal's structure and ground state.", "A real form can lie above another if it is made at high pressure or temperature. DFT can also misrank two forms, as r²SCAN puts rutile above anatase, and hcp Co above bcc.", "In our tests on thirteen oxides of pentavalent V, the gap in r²SCAN was from 13% narrower than the measured one to 30% wider, and more often wider."], "structure": {"cell": {"a": 10.306, "b": 9.429, "c": 7.058, "beta": 104.82}, "sites": [["In", "4g", 0, 0.1875, 0], ["In", "4i", 0.2112, 0, 0.3684], ["V", "4h", 0, 0.252, 0.5], ["V", "4i", 0.2732, 0, 0.905], ["O", "4i", 0.1412, 0, 0.0388], ["O", "4i", 0.2066, 0, 0.6622], ["O", "8j", 0.0479, 0.1553, 0.313], ["O", "8j", 0.1324, 0.3498, 0.6078], ["O", "8j", 0.1402, 0.3512, 0.027]], "relaxed_in": "r²SCAN", "starting_structure": "a calculated one from the Materials Project"}, "values": {"r²SCAN_gap_without_the_coupling_eV": 3.35, "r²SCAN_gap_with_the_coupling_eV": 3.35, "valence_top_at": "zone-boundary point k = (1, 0, −0.5)", "conduction_bottom_at": "Γ", "valence_spin_splitting_meV": 0, "valence_spin_splitting_coefficient_α_eV_Å": 0, "conduction_spin_splitting_meV": 0, "conduction_spin_splitting_coefficient_α_eV_Å": 0}, "ground_state": {"method": "r²SCAN", "program": "dft", "energy_above_hull_meV_per_atom": 24, "magnetic_order": "none"}, "notes_on_the_results": {"notes": ["Without the coupling, neither edge is a threefold level that lies clear of the other bands, so no split-off energy is given.", "The remaining notes are on the crystal's structure and ground state.", "The crystal lies 24 meV per atom above another structure of this formula, a measured one (COD 2106117) in space group Cmcm."]}, "run_times": {"this_property": ["r²SCAN+SOC single point with band energies (24 atoms, 36 k-points, with a search for the band edges): 7.5 min on 16 vCPUs (AMD EPYC)."]}}